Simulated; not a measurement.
{"formula": "Mg2SbN3", "space_group": "Cmc2_1", "property": "point defect", "of": {"defect": "Sb on Mg's site"}, "method": {"name": "r²SCAN supercell at one k-point, searched from several starting structures in PBEsol, corrected for its size, and set against HSE06's band edges", "program": "VASP 6.6.1, with our DFT code for the band edges and the permittivity, and pydefect 0.10.1 for the correction", "known_error": "This sort of defect wasn't checked systematically, but donors' levels deeper than 0.1 eV were 0.4 eV from measured ones on average, and anion vacancies' 0.6 eV; formation energies were 0.5 eV off for Schottky and Frenkel pairs, nearly all in halides, and a like calculation of neutral oxygen vacancies was 0.8 eV off."}, "notes": ["Charges from +3 to +1 were calculated, in a supercell of 72 atoms whose images lie 10.3 Å apart. There, at one mean-value k-point, away from Γ, VASP relaxed eleven defect structures with PBEsol, and then, with r²SCAN, the best at each charge that the defect held. A relaxation stops, often at its first step in the second functional, once it is predicted to gain under 4 meV more in the first or 8 meV in the second, and that gain is counted. One that runs out of steps may have up to 50 meV left. The size correction (after Kumagai and Oba) uses a static permittivity of 8.1 to 10.4 by axis.", "The remaining notes are on the crystal's structure and ground state.", "The gap in r²SCAN is typically 20 to 30% too narrow, by our tests."], "caution": "Some of these results are doubtful; see the notes after them.", "values": {"host_band_gap_eV": 2.7, "stable_charges": [3, 2, 1, 0], "further_charges_may_be_stable": true, "transition_levels": [{"charges": "+3/+2", "above_valence_band_eV": 1.42, "below_conduction_band_eV": 1.28}, {"charges": "+2/+1", "above_valence_band_eV": 1.63, "below_conduction_band_eV": 1.07}, {"charges": "+1/0", "above_valence_band_eV": 2.66, "below_conduction_band_eV": 0.04, "kind": "shallow donor"}], "formation_energy_with_fermi_level_at_valence_band_top_eV": {"+3": -2.03, "+2": -0.61, "+1": 1.02, "0": 3.68}, "formation_energy_with_fermi_level_in_mid_gap_eV": 2.02, "growth_for_these_energies": {"chemical_potentials_from_elements_at_0_K_eV": {"Sb": 0.0, "Mg": -1.49}, "in_equilibrium_with": ["elemental Sb", "solid Mg₃N₂ from the Materials Project"]}, "unpaired_electrons": {"+3": 0, "+2": 1, "+1": 0}, "capture_of_a_carrier": {"charge_before": 2, "captures": "hole", "zero_phonon_line_eV": 1.42, "relaxation_energy_eV": 0.53, "mean_phonon_energy_meV": 67, "huang_rhys_factor": 7.9, "classical_barrier_to_nonradiative_capture_eV": 0.38, "emission_peak_if_radiative_eV": 0.89, "emission_width_at_300_K_eV": 0.48}}, "structure": {"cell": {"a": 10.257, "b": 5.897, "c": 5.357}, "sites": [["Mg", "8b", 0.1703, 0.1622, 0], ["Sb", "4a", 0, 0.3244, 0.4942], ["N", "4a", 0, 0.347, 0.8752], ["N", "8b", 0.1606, 0.1745, 0.3893]], "relaxed_in": "r²SCAN", "starting_structure": "a calculated one from the Materials Project"}, "ground_state": {"method": "r²SCAN", "program": "our DFT code", "energy_above_hull_meV_per_atom": 0, "magnetic_order": "none"}, "notes_on_the_results": {"notes": ["Aligned by the mean electrostatic potential, HSE06's valence-band top lies 0.56 eV below r²SCAN's, and its conduction-band bottom 0.16 eV above r²SCAN's, whose gap is 1.99 eV with the supercell's settings. These values leave out spin–orbit coupling, which hardly changes the ground state's gap. Unless it is said below, a deep level stays put while those edges move, so its depth changes by that edge's shift.", "The level (+1/0) is shallow: no supercell had that charge, and a hydrogen-like model with a calculated band mass of 0.24 free-electron masses binds it by roughly 0.042 eV.", "At a charge of +3, it has 4 N at 2.01 to 2.06 Å, where Mg had 4 N at 2.07 to 2.16 Å. At a charge of +2, with one unpaired electron and 76% of the atoms' spin on one Sb and four N, it has 4 N at 2.08 to 2.20 Å, where Mg had 4 N at 2.07 to 2.16 Å. At a charge of +1, it has 3 N at 2.09 to 2.16 Å, where Mg had 4 N at 2.07 to 2.16 Å (of which 1 N is now 2.73 Å away).", "By these energies the crystal can't form from N₂ at 1000 K and 1 bar (−1.03 eV for N), so the growth that needs the least of that gas is taken, whether or not it is the best.", "At a charge of +2 the defect can capture a hole from the valence-band top, which frees 1.42 eV. The atoms then move, by 1.4 amu^½ Å in mass-weighted distance, and give 0.53 eV to phonons, so the emission peaks at 0.89 eV. Of that relaxation, 0.12 eV is the correction for the cell's size, mostly for the ions' polarisation beyond it. The motion and its forces are only those within the cell. By the forces that set off that motion, the phonons' mean energy is 67 meV, and so the Huang–Rhys factor is 7.9. That makes the band 0.45 eV wide at half its height in the cold, and 0.48 eV at 300 K. The two states' parabolas cross 0.38 eV up, which is the classical barrier to capture without light. Any error in HSE06's gap passes into these energies. Stiff modes rule the phonons' mean energy, so the Huang–Rhys factor is a lower bound. In our tests in GaN, this method's emission peaks were 0.15 to 0.9 eV too low.", "No run was made at a charge of 0, so a deeper state there isn't ruled out. No run was made at a negative charge, since the search stops where PBEsol shows no level of the defect's own for more electrons, so such a state isn't ruled out. No search was made for a distortion that traps its electron on the host's atoms, and one so light is taken to stay free.", "With the Fermi level less than 0.68 eV above the valence-band top its energy is below zero, so it would form until it had pushed the Fermi level back.", "The size correction reaches 2.6 eV, so the energy at a charge of +3 is less sure. The charge +2 is stable by only 0.10 eV, which is within this method's error, so it may not be stable at all. Only the nearest neighbours are listed, so longer bonds may be left out. HSE06 often makes so wide a gap too narrow, by a few tenths of an eV or, in the widest, by over 2 eV, so levels may lie further from one edge or both than is given, and one just inside the true gap may be missed. The edges' error also passes into the formation energies of charged states, and of those with a shallow or localised carrier.", "The remaining notes are on the crystal's structure and ground state.", "An estimate puts this formula's other structure higher. It rests on a stored DFT result in our DFT code's r²SCAN+rVV10, shifted by a fit to the scale of our DFT code's r²SCAN. Only the shift depends on a structure that a learned potential relaxed."]}, "run_times": {"this_property": ["Our DFT code, r²SCAN single point (12 atoms, 72 k-points): 8 s on 4 vCPUs (AMD EPYC).", "Our DFT code, HSE06 single point with band energies (12 atoms, 64 k-points, bands at 2 k-points): 38 s on 16 vCPUs (AMD EPYC).", "Our DFT code, r²SCAN single point with band energies (12 atoms, 150 k-points, bands at 4 k-points): 11 s on 4 vCPUs (AMD EPYC).", "Our DFT code, r²SCAN DFPT Γ-point phonons, permittivity and Born charges with their ground state (12 atoms, 96 k-points, further k-points of its own for the field's response): 3.0 min on 4 vCPUs (Intel Xeon Platinum 8488C).", "pydefect, finite-size charge corrections, 16 runs: 2 to 3 s each on 4 vCPUs (AMD EPYC), summing to 33 s.", "Its runs, timed or not, include those on the perfect crystal, and any on an element, but not those behind its hull of competing phases."]}}